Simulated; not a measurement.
{"formula": "Ag2Cr3TaS8", "space_group": "Pmna", "property": "altermagnetism and spin splitting", "method": {"name": "r²SCAN", "program": "dft", "known_error": "Its classing of a given order agreed with a second analysis for all 137 antiferromagnets in our tests, so it is as sure as the calculated order and structure."}, "notes": ["The values leave out spin–orbit coupling.", "The remaining notes are on the crystal's structure and ground state.", "r²SCAN can choose the wrong magnetic order, or give one to a crystal that really has none."], "caution": "The crystal's structure or ground state is in some doubt; see the notes after the results.", "structure": {"cell": {"a": 7.306, "b": 7.204, "c": 10.264}, "sites": [["Ag", "4h", 0, 0.2321, 0.3731], ["Cr", "2a", 0, 0, 0], ["Cr", "4g", 0.25, 0.7438, 0.25], ["Ta", "2d", 0, 0.5, 0], ["S", "4h", 0, 0.0397, 0.7662], ["S", "4h", 0, 0.4835, 0.7617], ["S", "8i", 0.2269, 0.2489, 0.9873]], "relaxed_in": "r²SCAN", "starting_structure": "a calculated one from the Alexandria database"}, "values": {"is_altermagnet": false, "largest_spin_moment_within_a_sphere_μB": 2.79, "best_other_order_less_best_altermagnet_meV_per_magnetic_atom": -19}, "ground_state": {"method": "r²SCAN", "program": "dft", "energy_above_hull_meV_per_atom": 0, "magnetic_order": "antiferromagnetic"}, "notes_on_the_results": {"notes": ["In the calculated order, spins are parallel out to 3.65 Å, and opposed in all of the Cr1–Cr2 pairs at 6.22 Å and in all of the Cr2–Cr2 pairs at 6.22 Å. An element's sites are numbered as they come in the structure. The real crystal's pattern can be another.", "It isn't an altermagnet, since a translation takes one spin's atoms to the other's, which makes the two spins' bands the same at every k-point. Of the orders that were searched, the best altermagnet lies 19 meV per Cr higher. That compares the best order of each sort on the structure and k-points of the search's rougher runs, and so leaves out what each gains by relaxing.", "The remaining notes are on the crystal's structure and ground state.", "Without a U, the gap in r²SCAN of a compound with moments on an open d shell can be several times too narrow."]}}